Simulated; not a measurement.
{"step": "Ir(MeCp)(chd)* → Ir(chd)* + (MeCp)*", "abbreviations": {"MeCp": "methylcyclopentadienyl, C6H7", "chd": "1,3-cyclohexadiene, C6H8"}, "face": "Ir(100)", "about": "Part of a network of reactions for the thermal atomic layer deposition of Ir on itself. The slab was cut from the crystal at rev-vdW-DF2's lattice (a = 3.859 Å), and is 7.7 Å thick, with its lowest 60% of atoms held. In rev-vdW-DF2 its surface energy is 22% above that of the lowest face that was tried, (111). In rev-vdW-DF2's tests of this slab with Cl, CO and an adatom, a finer k-mesh than the energies' moved an energy of adsorption by up to 0.009 eV (0.5%), a wider cell (where the site was the same) by 0.02 eV (0.9%), and more held layers by 0.06 eV (3.3%), where the percentages are of those energies' mean size. This face is as it was cut. A real clean Ir(100) takes on a denser, nearly hexagonal top layer, which many adsorbates undo, and which wasn't calculated.", "method": "Plane-wave PAW DFT in our DFT code. rev-vdW-DF2 made the structures and vibrations, from starts that learned potentials proposed, and r²SCAN+rVV10, optB88-vdW and RPBE are single points on those structures. optB88-vdW is close kin to rev-vdW-DF2, so their agreement shows little, and RPBE has no dispersion, so it binds large fragments too weakly. A star marks what is adsorbed. Each fragment is alone in its cell on a clean face, where a film that grows is crowded and rough. Energies are electronic, with no zero-point energy unless they say so. The slab is Ir125, with its lowest 75 atoms held, in a cell of 1.86 nm² by 30 Å, with a dipole correction. Its k-mesh is 2×2 shifted for structures and 3×3 shifted for energies, which are extrapolated from a Gaussian smearing of 0.2 eV. Each energy had a search for lower electronic states. rev-vdW-DF2's also tested for a magnet, and the other methods have spin only where it found one. Wavenumbers are with the slab held still, so by the reduced mass the stretch of a bond to one of its atoms is too low, by up to about half where that atom is much the lighter. Reactants and products are each at their lowest found, and apart, from runs that aren't among those timed here. For a metal complex that any cycle doses, a whole silane, H2, O2, O3 and N2O, that is only among the forms in which it lands from the gas. Free molecules and solids were relaxed in rev-vdW-DF2 too, in cells and meshes of their own, and each method has one cutoff for them and the slab. Atoms count as bonded within 1.22 times the sum of their covalent radii plus 0.1 Å, and hollows of different stacking aren't told apart.", "search": "The learned potential PET-MAD began 64 scans, and refined the lowest. Another learned potential climbed from 32 copies of the lowest tops. A second search began from a low pose of Ir(MeCp)(chd)* that DFT had relaxed. DFT tried 7 of the lowest paths, and a lower one may exist. Moves between sites and conformers are taken to be faster than the step. One calculator jumped between all these structures, which is the likely cause of any warning on its trajectory's energy.", "known_errors": ["Against 15 barriers of small molecules on Ru, Rh, Ir and NiAl, derived from measurements (three are those of functionals that match molecular beams, one of them RPBE), the mean absolute error was 0.41 eV (46% of the mean size) in rev-vdW-DF2, 0.50 (55%) in r²SCAN+rVV10, 0.35 (39%) in optB88-vdW and 0.16 (18%) in RPBE. On average rev-vdW-DF2 put the 7 from the gas 0.56 eV (77%) too low, the 5 splittings on the surface 0.29 eV (31%) too low and the 3 recombinations 0.28 eV (22%) too high. In rev-vdW-DF2, 29 differences between them of over 0.2 eV (0.87 on average) were 58% off, and 86% had the right sign. So rev-vdW-DF2 missed our pass mark (0.2 eV and 25%, with differences under 50% off and 85% right in sign). RPBE met it. Trends between faces are barely tested. No measured case had a halogen, a precursor or a large ligand, or was on Mo or a silicide.", "In all 26 whole reactions that were checked against tabulated enthalpies (of metal halides, carbonyls and RuO₄), all four methods put the way from the gaseous precursor to the film too far uphill, by a mean 1.6 to 1.9 eV a molecule (47% to 57% of the mean size). Their spread doesn't show this error, and how it's shared among the steps is unknown.", "A random 162 steps were searched again on PET-MAD alone, about three times as hard and from another seed. In rev-vdW-DF2 its top was over 0.1 eV lower (about 14% of a typical barrier) in 24, and that much higher in 11. Only 10 of the lower ones were converged saddles that lead to the products, and those were at most 0.5 eV lower.", "As a test of the program alone, VASP made r²SCAN+rVV10 single points on the same structures for 1099 steps of smaller fragments without spin. Its barriers differed from our DFT code's by a mean 0.004 eV (0.6% of their mean size), and by at most 0.03."], "outcome": "The top is a saddle that was converged on DFT's forces, with a negative curvature along its mode. DFT relaxations from its two sides gave the structures before and after it. Those could stop at 0.05 eV/Å, so either may be a shelf and no true minimum.", "top_above_the_reactants_eV": {"rev-vdW-DF2": 0.67, "r²SCAN+rVV10": 0.65, "optB88-vdW": 0.59, "RPBE": 0.43, "range": "0.24 eV, 41% of their mean size (0.08 eV without RPBE)"}, "top_above_the_free_molecule_eV": {"rev-vdW-DF2": -3.95, "r²SCAN+rVV10": -4.57, "optB88-vdW": -3.94, "RPBE": -1.49, "range": "3.08 eV, 88% of their mean size (0.63 eV without RPBE)", "signs": "agree"}, "reaction_energy_eV": {"rev-vdW-DF2": -1.13, "r²SCAN+rVV10": -1.21, "optB88-vdW": -1.16, "RPBE": -1.43, "range": "0.30 eV, 24% of their mean size (0.08 eV without RPBE)", "signs": "agree"}, "rates": {"about": "By transition-state theory, at kT/h over the highest in free energy of the top and the two sides, with no tunnelling, diffusion or count of equivalent paths. Where two fragments meet, a constant is per site, and is to be multiplied by both coverages. The adsorbate's atoms vibrate harmonically on a rigid slab, with imaginary modes and those under 50 cm⁻¹ raised to that, which understates the entropy of what is loosely bound.", "°C": [200, 300, 400], "forward": {"rev-vdW-DF2_zero_point_change_to_the_top_eV": -0.02, "rev-vdW-DF2_prefactor_over_the_top_at_300_°C_per_s": "2.2e+13", "log10_rate_constant_per_s": {"rev-vdW-DF2": [6.4, 7.7, 8.5], "r²SCAN+rVV10": [6.6, 7.8, 8.7], "optB88-vdW": [7.3, 8.4, 9.2], "RPBE": [8.9, 9.7, 10.3], "range": [2.5, 2.0, 1.8], "range_without_RPBE": [0.9, 0.7, 0.7]}}, "backward": {"rev-vdW-DF2_zero_point_change_to_the_top_eV": -0.01, "rev-vdW-DF2_prefactor_over_the_top_at_300_°C_per_s": "7.8e+11", "log10_rate_constant_per_s": {"rev-vdW-DF2": [-7.1, -3.8, -1.5], "r²SCAN+rVV10": [-7.9, -4.4, -2.0], "optB88-vdW": [-6.6, -3.4, -1.1], "RPBE": [-7.9, -4.4, -2.0], "range": [1.3, 1.0, 0.9], "range_without_RPBE": [1.3, 1.0, 0.9]}}, "from_the_gas": {"about": "Of an ideal gas that is trapped at every collision, and then either leaves or takes this step, on 15 sites a nm².", "collisions_per_site_and_s_at_10_Pa": [4300.0, 3900.0, 3600.0], "log10_chance_per_collision": {"rev-vdW-DF2": [0.0, 0.0, 0.0], "r²SCAN+rVV10": [0.0, 0.0, 0.0], "optB88-vdW": [0.0, 0.0, 0.0], "RPBE": [0.0, 0.0, 0.0], "range": [0.0, 0.0, 0.0], "range_without_RPBE": [0.0, 0.0, 0.0]}}}, "in_rev-vdW-DF2": {"apart": {"Ir(MeCp)(chd)*": "Ir to 4 Ir; C to 1 Ir (×4)", "Ir(chd)*": "Ir to 4 Ir", "(MeCp)*": "C to 1 Ir (×5)"}, "along_the_path": {"before": {"eV_against_the_top_on_the_structures_mesh": -0.68, "parting_Ir1–C11_Å": 2.09, "bonded": "Ir to 4 Ir; C to 1 Ir (×4)"}, "top": {"eV_against_the_top_on_the_structures_mesh": 0.0, "parting_Ir1–C11_Å": 3.27, "bonded": "Ir to 2 Ir; C to 1 Ir (×5)"}, "after": {"eV_against_the_top_on_the_structures_mesh": -1.77, "parting_Ir1–C11_Å": 4.38, "bonded": "Ir to 4 Ir; C to 1 Ir (×5)"}}, "at_the_top": {"bonds_to_the_slab_Å": {"Ir1–Ir(s)": [2.44, 2.62], "C6–Ir(s)": [2.32], "C7–Ir(s)": [2.12], "C9–Ir(s)": [2.18], "C11–Ir(s)": [2.15], "C13–Ir(s)": [2.2]}, "own_bonds_Å": {"C2–C6": 1.5, "C6–C7": 1.48, "C7–C9": 1.5, "C9–C11": 1.51, "C6–C13": 1.43, "C11–C13": 1.48, "Ir1–C15": 2.13, "Ir1–C17": 2.11, "C15–C17": 1.44, "Ir1–C19": 2.2, "C17–C19": 1.43, "C19–C21": 1.51, "C21–C24": 1.55, "Ir1–C27": 2.21, "C15–C27": 1.43, "C24–C27": 1.51}, "bader_charge_e": 0.15, "bader_charges_e": {"Ir1": 0.26, "C2": 0.02, "C6": -0.06, "C7": -0.1, "C9": -0.1, "C11": -0.1, "C13": -0.1, "C15": -0.08, "C17": -0.08, "C19": -0.07, "C21": 0.05, "C24": 0.05, "C27": -0.09}, "work_function_eV": {"clean": 5.81, "with_it": 4.48}, "d_band_centre_of_the_bonded_atoms_when_clean_eV": -2.03, "largest_move_of_a_slab_atom_Å": 0.15, "wavenumbers_cm-1": "43i 40 46 75 84 90 115 143 153 166 192 207 211 310 316 337 345 418 437 440 509 542 577 579 604 623 740 773 811 815 823 833 850 851 869 882 890 898 915 923 928 972 982 984 989 997 1011 1052 1104 1125 1127 1158 1184 1210 1218 1245 1247 1270 1299 1319 1347 1383 1385 1403 1414 1415 1420 1442 1449 2897 2905 2920 2945 2954 2973 3006 3007 3019 3030 3046 3059 3066 3077 3088", "structure_Å": "Ir1 0.00 0.00 2.10; C2 0.77 -6.76 2.94; H3 0.53 -6.60 4.01; H4 1.79 -7.16 2.87; H5 0.07 -7.52 2.55; C6 0.63 -5.45 2.22; C7 -0.69 -4.80 2.05; H8 -1.53 -5.18 2.66; C9 -0.46 -3.32 2.03; H10 -1.05 -2.74 2.75; C11 1.03 -3.11 2.05; H12 1.42 -2.31 2.70; C13 1.65 -4.44 2.17; H14 2.64 -4.59 2.60; C15 -0.88 0.82 3.86; H16 -1.89 1.24 3.76; C17 0.27 1.60 3.45; H18 0.15 2.61 3.06; C19 1.51 0.89 3.42; H20 2.35 1.40 2.93; C21 1.86 -0.15 4.45; H22 2.62 -0.83 4.02; H23 2.36 0.35 5.30; C24 0.62 -0.94 4.92; H25 0.79 -2.03 4.82; H26 0.43 -0.77 5.99; C27 -0.62 -0.55 4.14; H28 -1.49 -1.20 4.26; Ir(s) -1.22 0.31 0.00; Ir(s) 1.61 0.29 0.05; Ir(s) 1.60 -5.25 0.13; Ir(s) -1.18 -5.19 0.02; Ir(s) -1.13 -2.47 0.13; Ir(s) 1.57 -2.46 0.07"}}, "notes": ["Whatever has over nine atoms other than H is in a wider cell than the rest. Each energy is taken against its own cell's clean slab."], "doubts": ["Some of these results are doubtful; see the notes after them."], "notes_on_the_results": {"doubts": ["Ir(MeCp)(chd)* has a ring that lies on the slab, and holds its Ir by only one carbon, so it's well on the way to splitting."]}, "run_times": ["a search for a fragment's poses with the learned potential PET-MAD (153 atoms): 2,075 s on 16 vCPUs (Intel Xeon).", "a search for a step's saddles with the learned potential PET-MAD, 2 runs (153 atoms): 3,031 to 8,555 s each on 16 vCPUs (AMD EPYC, Intel Xeon).", "rev-vdW-DF2 search for a saddle and its ends in our DFT code, with the learned potential PET-MAD choosing the steps, 3 runs (153 atoms): 3,549 to 37,622 s each on 16 vCPUs (Intel Xeon).", "rev-vdW-DF2 relaxation of a slab in our DFT code (125 atoms): 186 s on 16 vCPUs (Intel Xeon).", "a run of our DFT code that needed more memory, 2 runs (125 to 153 atoms): 231 to 506 s each on 16 vCPUs (AMD EPYC, Intel Xeon).", "rev-vdW-DF2 single point on a slab in our DFT code, with a search for lower electronic states, 2 runs (125 to 153 atoms): 856 to 959 s each on 32 vCPUs (AMD EPYC, Intel Xeon).", "r²SCAN+rVV10 single point on a slab in our DFT code, with a search for lower electronic states, 2 runs (125 to 153 atoms): 720 to 1,051 s each on 16 vCPUs (Intel Xeon).", "optB88-vdW single point on a slab in our DFT code, with a search for lower electronic states, 2 runs (125 to 153 atoms): 213 to 363 s each on 16 vCPUs (AMD EPYC, Intel Xeon).", "RPBE single point on a slab in our DFT code, with a search for lower electronic states, 2 runs (125 to 153 atoms): 152 to 296 s each on 16 vCPUs (AMD EPYC, Intel Xeon).", "rev-vdW-DF2 single point on a slab in our DFT code, with a search for lower electronic states (125 atoms): 294 s on 16 vCPUs (Intel Xeon).", "searches for saddles and their ends with a learned potential, and not DFT (153 atoms): 39 s on one shared H100.", "rev-vdW-DF2 relaxation of a held top in our DFT code, with the learned potential PET-MAD choosing the steps (153 atoms): 190 s on 16 vCPUs (AMD EPYC).", "rev-vdW-DF2 force constants of an adsorbate by finite differences in our DFT code, 5 runs (153 atoms): 2,346 to 5,296 s each on 16 vCPUs (Intel Xeon)."]}